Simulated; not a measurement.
{"formula": "CdZnSe2", "space_group": "P-4m2", "property": "point defect", "of": {"defect": "interstitial Se"}, "method": {"name": "r²SCAN+rVV10 supercell at one k-point, searched from several starting structures in PBEsol, corrected for its size, and set against HSE06's band edges", "program": "VASP 6.6.1, with our DFT code for the band edges and the permittivity, and pydefect 0.10.1 for the correction", "known_error": "This sort of defect wasn't checked systematically, but donors' levels deeper than 0.1 eV were 0.4 eV from measured ones on average, and anion vacancies' 0.6 eV; formation energies were 0.5 eV off for Schottky and Frenkel pairs, nearly all in halides, and a like calculation of neutral oxygen vacancies was 0.8 eV off."}, "notes": ["Charges from +2 to −2 were calculated, in a supercell of 48 atoms whose images lie 11.0 Å apart. There, at one mean-value k-point, away from Γ, VASP relaxed 17 defect structures with PBEsol, and then, with r²SCAN+rVV10, the best at each charge that the defect held. A relaxation stops, often at its first step in the second functional, once it is predicted to gain under 4 meV more in the first or 8 meV in the second, and that gain is counted. One that runs out of steps may have up to 50 meV left. The size correction (after Kumagai and Oba) uses a static permittivity of 9.6 to 9.8 by axis.", "The remaining notes are on the crystal's structure and ground state.", "The gap in r²SCAN+rVV10 is typically 20 to 30% too narrow, by our tests."], "caution": "Some of these results are doubtful; see the notes after them.", "values": {"host_band_gap_eV": 1.84, "stable_charges": [1, 0], "transition_levels": [{"charges": "+1/0", "above_valence_band_eV": 0.28, "below_conduction_band_eV": 1.56}], "formation_energy_with_fermi_level_at_valence_band_top_eV": {"+2": 1.79, "+1": 1.17, "0": 1.46, "-1": 3.77, "-2": 6.13}, "formation_energy_with_fermi_level_in_mid_gap_eV": 1.46, "growth_for_these_energies": {"favours_the_defect": "most", "chemical_potentials_from_elements_at_0_K_eV": {"Se": 0.0}, "in_equilibrium_with": ["the phases into which the crystal would decompose, in its place", "elemental Se"]}, "opposite_growth": {"chemical_potentials_from_elements_at_0_K_eV": {"Se": -1.45}, "in_equilibrium_with": ["the phases into which the crystal would decompose, in its place", "elemental Cd", "solid ZnSe from the Materials Project"], "adds_to_formation_energy_eV": 1.45}, "unpaired_electrons": {"+1": 1, "0": 0}, "capture_of_a_carrier": {"charge_before": 1, "captures": "electron", "zero_phonon_line_eV": 1.56, "relaxation_energy_eV": 0.24, "mean_phonon_energy_meV": 23, "huang_rhys_factor": 10.2, "classical_barrier_to_nonradiative_capture_eV": 1.83, "emission_peak_if_radiative_eV": 1.32, "emission_width_at_300_K_eV": 0.27}}, "structure": {"cell": {"a": 4.125, "c": 5.939}, "sites": [["Cd", "1a", 0, 0, 0], ["Zn", "1c", 0.5, 0.5, 0.5], ["Se", "2g", 0, 0.5, 0.2739]], "relaxed_in": "r²SCAN+rVV10", "starting_structure": "a calculated one from the Materials Project"}, "ground_state": {"method": "r²SCAN+rVV10", "program": "our DFT code", "energy_above_hull_meV_per_atom": 14, "magnetic_order": "none"}, "notes_on_the_results": {"notes": ["Aligned by the mean electrostatic potential, HSE06's valence-band top lies 0.29 eV below r²SCAN+rVV10's, and its conduction-band bottom 0.26 eV above r²SCAN+rVV10's, whose gap is 1.29 eV with the supercell's settings. Unless it is said below, a deep level stays put while those edges move, so its depth changes by that edge's shift.", "No negative state was found to be stable in the gap (though the crossing (0/−1) lies only 0.47 eV inside the conduction band).", "At a charge of 0, it has 1 Zn at 2.37 Å, 1 Se at 2.43 Å and 2 Cd at 2.81 to 2.84 Å, and one Se atom has moved 1.3 Å away from it. At a charge of +1, with one unpaired electron and 70% of the atoms' spin on two Se, it has 1 Se at 2.34 Å and 1 Zn at 2.42 Å, and one Se atom has moved 1.3 Å away from it.", "At a charge of +2 it or the atoms near it can rearrange, but the best such structure that was found misses being stable by 0.62 eV where it comes nearest: it has 3 Se at 2.49 to 2.58 Å, 2 Zn at 2.78 Å and 1 Cd at 2.83 Å.", "These energies put the crystal 14 meV per atom above its competing phases of other formulas, which is within the functional's error, so it is taken as level with them, which narrows the chemical potentials' range or fixes them.", "At a charge of +1 the defect can capture an electron from the conduction-band bottom, which frees 1.56 eV. The atoms then move, by 2.9 amu^½ Å in mass-weighted distance, and give 0.24 eV to phonons, so the emission peaks at 1.32 eV. Of that relaxation, 0.10 eV is the correction for the cell's size, mostly for the ions' polarisation beyond it. The motion and its forces are only those within the cell. By the forces that set off that motion, the phonons' mean energy is 23 meV, and so the Huang–Rhys factor is 10. That makes the band 0.18 eV wide at half its height in the cold, and 0.27 eV at 300 K. The two states' parabolas cross 1.8 eV up, which is the classical barrier to capture without light. Any error in HSE06's gap passes into these energies. Stiff modes rule the phonons' mean energy, so the Huang–Rhys factor is a lower bound. In our tests in GaN, this method's emission peaks were 0.15 to 0.9 eV too low.", "The level (+1/0) lies inside r²SCAN's own valence band, and would leave the gap if it moved with that edge to HSE06's. Each charge's spin was chosen in PBEsol, at a k-point that splits degenerate levels, so a higher one may be the true one. Only its likeliest places were calculated, so a lower one may have been missed. Only the nearest neighbours are listed, so longer bonds may be left out.", "The remaining notes are on the crystal's structure and ground state.", "Another structure of this formula, one built by analogy in space group I-42d, lies 10 meV per atom below the crystal."]}, "run_times": {"this_property": ["Our DFT code, r²SCAN single point, 2 runs (4 atoms): 8 s (96 k-points) and 8 s (392 k-points) on 4 vCPUs (AMD EPYC).", "Our DFT code, r²SCAN single point with band energies, 3 runs (4 atoms): from 6 s (96 k-points, bands at 3 k-points) to 13 s (245 k-points, bands at 4 k-points) on 4 vCPUs, summing to 28 s.", "Our DFT code, HSE06 single point (4 atoms, 245 k-points): 20 s on 16 vCPUs (AMD EPYC).", "Our DFT code, r²SCAN DFPT Γ-point phonons, permittivity and Born charges with their ground state (4 atoms, 216 k-points, 1,000-point k-mesh for the density and further k-points of its own for the field's response): 3.3 min on 4 vCPUs (Intel Xeon).", "pydefect, finite-size charge corrections, 17 runs: 2 to 3 s each on 4 vCPUs (AMD EPYC), summing to 47 s.", "Its runs, timed or not, include those on the perfect crystal, and any on an element, but not those behind its hull of competing phases."]}}